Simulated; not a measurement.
{"formula": "Ba2GeSb4S10", "space_group": "P4_2/mbc", "property": "point defect", "of": {"defect": "S vacancy", "site": ["S", "16i", 0.021, 0.3185, 0.1335]}, "method": {"name": "DD-RSH-CAM supercell at one k-point, with the atoms held where r²SCAN+rVV10 left them after a search in PBEsol, and corrected for its size", "program": "VASP 6.6.1, with our DFT code for the band gap and the permittivities, and pydefect 0.10.1 for the correction", "known_error": "Seven anion vacancies' levels were 0.2 eV from measured ones on average."}, "notes": ["Charges from +2 to 0 were calculated, in a supercell of 68 atoms whose images lie 11.4 Å apart. There, at one mean-value k-point, away from Γ, VASP relaxed nine defect structures with PBEsol, and then, with r²SCAN+rVV10, the best at each charge that the defect held. A relaxation stops, often at its first step in the second functional, once it is predicted to gain under 4 meV more in the first or 8 meV in the second, and that gain is counted. One that runs out of steps may have up to 50 meV left. The size correction (after Kumagai and Oba) uses a static permittivity of 18 to 26 by axis. Of three sites it is on the one that is lowest at a charge of +2, by 0.07 and 0.19 eV in PBEsol. Its other charges were started only there, and on another site its levels may differ.", "VASP then ran DD-RSH-CAM on three of the defect's structures and on the perfect cell, with the atoms held. Those are the states that were stable in r²SCAN or might become so, and the hybrid hasn't tested any other charge. The valence-band top is the perfect cell's highest level, moved by r²SCAN's step from its k-point to the true top, and the gap of 2.1 eV is DD-RSH-CAM's by our DFT code. These values leave out spin–orbit coupling, which hardly changes the ground state's gap. DD-RSH-CAM's share of exact exchange falls from 100% at short range to 14% at long range, which is the inverse of the crystal's electronic permittivity, and is half way between at 0.4 Å.", "The remaining notes are on the crystal's structure and ground state.", "The gap in r²SCAN+rVV10 is typically 20 to 30% too narrow, by our tests."], "caution": "Some of these results are doubtful; see the notes after them.", "values": {"host_band_gap_eV": 2.13, "stable_charges": [2, 0], "further_charges_may_be_stable": true, "transition_levels": [{"charges": "+2/0", "above_valence_band_eV": 0.76, "below_conduction_band_eV": 1.37}]}, "structure": {"cell": {"a": 11.393, "c": 13.569}, "sites": [["Ba", "8g", 0.2334, 0.7334, 0.25], ["Ge", "4b", 0, 0, 0.25], ["Sb", "8h", 0.039, 0.845, 0], ["Sb", "8h", 0.1309, 0.4126, 0], ["S", "8h", 0.2306, 0.7437, 0], ["S", "16i", 0.0192, 0.1531, 0.3492], ["S", "16i", 0.021, 0.3185, 0.1335]], "relaxed_in": "r²SCAN+rVV10", "starting_structure": "a measured one from the Crystallography Open Database"}, "ground_state": {"method": "r²SCAN+rVV10", "program": "our DFT code", "energy_above_hull_meV_per_atom": 0, "magnetic_order": "none"}, "notes_on_the_results": {"notes": ["As the Fermi level rises through the gap, the defect's charge seems to go from +2 to 0. (+2/0) lies 0.76 eV above the valence-band top and 1.37 eV below the conduction-band bottom. It takes more than one electron at once (negative U), and there the charge +1 lies 0.12 eV higher. No negative state was found to be stable in the gap.", "Counting from the valence-band top, the study from r²SCAN+rVV10's energies, in HSE06's gap of 1.9 eV, has (+2/0) at 0.61 eV. That puts (+2/0) 1.25 eV below HSE06's conduction-band bottom.", "At a charge of +2, its 2 nearest Sb (at first 2.45 to 2.69 Å away) move by 0.3 to 0.6 Å outwards. At a charge of 0, its 2 nearest Sb (at first 2.45 to 2.69 Å away) move by up to 0.5 Å inwards.", "No run was made at a negative charge, since the search stops where PBEsol shows no level of the defect's own for more electrons, so such a state isn't ruled out.", "The study in r²SCAN has these doubts, which the hybrid hasn't tested. A separate search, for the crystal's doping limits, found this defect lower, with a formation energy at the valence-band top of 3.72 eV at a charge of −2, though perhaps on another site. So a stable charge or a level may be missing or wrong here."]}, "run_times": {"this_property": ["Our DFT code, r²SCAN DFPT permittivity and Born charges with their ground state (68 atoms, 3×3×3 k-mesh, further k-points of its own for the field's response): 2.2 min on 16 vCPUs (AMD EPYC).", "Our DFT code, RPA@r²SCAN dielectric matrix at one q-point with its ground state (68 atoms, 1 k-point, 7,348 empty bands, 100 eV screening cutoff): 65 min on 16 vCPUs (AMD EPYC).", "Our DFT code, DD-RSH-CAM single point (68 atoms, 2 k-points): 12 min on 32 vCPUs (AMD EPYC).", "Our DFT code, r²SCAN single point, 2 runs (68 atoms): 13 s (8 k-points) and 27 s (36 k-points) on 16 vCPUs (AMD EPYC).", "Our DFT code, r²SCAN single point with band energies, 3 runs (68 atoms): from 19 s (8 k-points, bands at 3 k-points) to 44 s (8 k-points, bands at 21 k-points) on 16 vCPUs (AMD EPYC), summing to 94 s.", "Our DFT code, HSE06 single point (68 atoms, 2 k-points): 6.5 min on 32 vCPUs (AMD EPYC).", "Our DFT code, r²SCAN DFPT Γ-point phonons, permittivity and Born charges with their ground state (68 atoms, 3×3×3 k-mesh, further k-points of its own for the field's response): 12 min on 16 vCPUs (AMD EPYC).", "pydefect, finite-size charge corrections, 10 runs: 2 to 3 s each on 4 vCPUs, summing to 26 s.", "Its runs, timed or not, include those on the perfect crystal, and the semilocal search for the defect's structures."]}}